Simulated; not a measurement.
{"formula": "Na5B2P3O13", "space_group": "P2_1", "property": "electric field gradients and quadrupole couplings", "method": {"name": "r²SCAN", "program": "dft", "known_error": "In our tests on 74 crystals, 83 quadrupole couplings of various elements lay typically 10% from the measured ones, and within 25% four times in five, though small ones can be far off."}, "notes": ["The gradients are for atoms at rest. Vzz is the tensor's principal value of largest size. A coupling is the size of eQVzz/h, for the isotope's tabulated quadrupole moment Q (Stone, IAEA, INDC(NDS)-0833, 2021). A site's number counts its element's sites in the structure's order.", "The remaining notes are on the crystal's structure and ground state.", "The gap in r²SCAN is typically 20 to 30% too narrow, by our tests."], "caution": "Some of these results are doubtful; see the notes after them.", "structure": {"cell": {"a": 6.696, "b": 11.555, "c": 7.643, "beta": 114.98}, "sites": [["Na", "2a", 0.0233, -0.0014, 0.4842], ["Na", "2a", 0.1183, 0.7674, 0.2779], ["Na", "2a", 0.1454, 0.2786, 0.2669], ["Na", "2a", 0.4028, 0.404, 0.9568], ["Na", "2a", 0.4488, 0.5, 0.4899], ["B", "2a", 0.2874, 0.6829, 0.0003], ["B", "2a", 0.3685, 0.1321, 0.0068], ["P", "2a", 0.0015, 0.0175, 0.9911], ["P", "2a", 0.3434, 0.7483, 0.6926], ["P", "2a", 0.3415, 0.2297, 0.6764], ["O", "2a", 0.0174, 0.4433, 0.8545], ["O", "2a", 0.0747, 0.6467, 0.9933], ["O", "2a", 0.1234, 0.4747, 0.2121], ["O", "2a", 0.2338, 0.7684, 0.8384], ["O", "2a", 0.2359, 0.1914, 0.8188], ["O", "2a", 0.2419, 0.647, 0.5611], ["O", "2a", 0.2535, 0.0343, 0.0403], ["O", "2a", 0.2489, 0.3473, 0.5962], ["O", "2a", 0.3065, 0.1386, 0.5263], ["O", "2a", 0.3359, 0.8605, 0.5895], ["O", "2a", 0.4063, 0.7495, 0.1849], ["O", "2a", 0.4079, 0.2235, 0.1604], ["O", "2a", 0.4257, 0.5932, 0.9876]], "relaxed_in": "r²SCAN", "starting_structure": "a measured one from the Crystallography Open Database"}, "values": {"sites": {"Na1": {"Vzz_1e21_V_per_m2": 1.06, "asymmetry": 0.02, "isotope": "23Na", "quadrupole_coupling_size_MHz": 2.66, "highest_NQR_line_MHz": 1.33}, "Na2": {"Vzz_1e21_V_per_m2": 0.69, "asymmetry": 0.62, "isotope": "23Na", "quadrupole_coupling_size_MHz": 1.74, "highest_NQR_line_MHz": 0.925}, "Na3": {"Vzz_1e21_V_per_m2": -0.82, "asymmetry": 0.47, "isotope": "23Na", "quadrupole_coupling_size_MHz": 2.07, "highest_NQR_line_MHz": 1.07}, "Na4": {"Vzz_1e21_V_per_m2": 1.05, "asymmetry": 0.94, "isotope": "23Na", "quadrupole_coupling_size_MHz": 2.64, "highest_NQR_line_MHz": 1.5}, "Na5": {"Vzz_1e21_V_per_m2": 1.05, "asymmetry": 0.15, "isotope": "23Na", "quadrupole_coupling_size_MHz": 2.63, "highest_NQR_line_MHz": 1.32}, "B1": {"Vzz_1e21_V_per_m2": -0.58, "asymmetry": 0.21, "Vzz_axis": "at 15° to its shortest bond (to O)", "isotope": "11B", "quadrupole_coupling_size_MHz": 0.57, "highest_NQR_line_MHz": 0.287}, "B2": {"Vzz_1e21_V_per_m2": -0.63, "asymmetry": 0.16, "Vzz_axis": "at 22° to its shortest bond (to O)", "isotope": "11B", "quadrupole_coupling_size_MHz": 0.617, "highest_NQR_line_MHz": 0.31}, "P1": {"Vzz_1e21_V_per_m2": -5.38, "asymmetry": 0.81}, "P2": {"Vzz_1e21_V_per_m2": 4.86, "asymmetry": 0.9}, "P3": {"Vzz_1e21_V_per_m2": 5.07, "asymmetry": 0.93}, "O1": {"Vzz_1e21_V_per_m2": 8.17, "asymmetry": 0.11, "isotope": "17O", "quadrupole_coupling_size_MHz": 5.06, "highest_NQR_line_MHz": 1.51}, "O2": {"Vzz_1e21_V_per_m2": 11.4, "asymmetry": 0.57, "isotope": "17O", "quadrupole_coupling_size_MHz": 7.07, "highest_NQR_line_MHz": 2.01}, "O3": {"Vzz_1e21_V_per_m2": 7.96, "asymmetry": 0.1, "isotope": "17O", "quadrupole_coupling_size_MHz": 4.93, "highest_NQR_line_MHz": 1.48}, "O4": {"Vzz_1e21_V_per_m2": 10.6, "asymmetry": 0.58, "isotope": "17O", "quadrupole_coupling_size_MHz": 6.54, "highest_NQR_line_MHz": 1.86}, "O5": {"Vzz_1e21_V_per_m2": 11.1, "asymmetry": 0.55, "isotope": "17O", "quadrupole_coupling_size_MHz": 6.9, "highest_NQR_line_MHz": 1.97}, "O6": {"Vzz_1e21_V_per_m2": 7.96, "asymmetry": 0.13, "isotope": "17O", "quadrupole_coupling_size_MHz": 4.93, "highest_NQR_line_MHz": 1.47}, "O7": {"Vzz_1e21_V_per_m2": 11.9, "asymmetry": 0.53, "isotope": "17O", "quadrupole_coupling_size_MHz": 7.35, "highest_NQR_line_MHz": 2.1}, "O8": {"Vzz_1e21_V_per_m2": 7.89, "asymmetry": 0.14, "isotope": "17O", "quadrupole_coupling_size_MHz": 4.89, "highest_NQR_line_MHz": 1.46}, "O9": {"Vzz_1e21_V_per_m2": 7.86, "asymmetry": 0.07, "isotope": "17O", "quadrupole_coupling_size_MHz": 4.86, "highest_NQR_line_MHz": 1.46}, "O10": {"Vzz_1e21_V_per_m2": 7.83, "asymmetry": 0.23, "isotope": "17O", "quadrupole_coupling_size_MHz": 4.84, "highest_NQR_line_MHz": 1.44}, "O11": {"Vzz_1e21_V_per_m2": 11.0, "asymmetry": 0.48, "isotope": "17O", "quadrupole_coupling_size_MHz": 6.79, "highest_NQR_line_MHz": 1.96}, "O12": {"Vzz_1e21_V_per_m2": 10.4, "asymmetry": 0.66, "isotope": "17O", "quadrupole_coupling_size_MHz": 6.45, "highest_NQR_line_MHz": 1.81}, "O13": {"Vzz_1e21_V_per_m2": 9.26, "asymmetry": 0.85, "isotope": "17O", "quadrupole_coupling_size_MHz": 5.73, "highest_NQR_line_MHz": 1.56}}}, "ground_state": {"method": "r²SCAN", "program": "dft", "energy_above_hull_meV_per_atom": 0, "magnetic_order": "none"}, "notes_on_the_results": {"notes": ["By Löwdin's projections, B1's p orbital along the axis of Vzz holds 0.60 electrons, and the two across it 0.58 each on average; B2's p orbital along the axis of Vzz holds 0.59 electrons, and the two across it 0.58 each on average. These counts move charge from anions to cations, so they compare only between sites with like neighbours, and to about 0.03 electron. In our tests an imbalance of under 0.2 electron followed the gradient poorly.", "Where the asymmetry is near 1, Vzz's sign and axis say little."]}, "run_times": {"this_property": ["r²SCAN single point with electric field gradients (46 atoms, 90 k-points): 39 s on 16 vCPUs (AMD EPYC).", "r²SCAN single point (46 atoms, 90 k-points): 45 s on 16 vCPUs (AMD EPYC).", "Together these used 22 vCPU-minutes."]}}